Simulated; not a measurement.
{"formula": "Sr5Ga6O14", "space_group": "P2_1/c", "property": "spin–orbit splittings at the band edges", "method": {"name": "r²SCAN with spin–orbit coupling", "program": "dft", "known_error": "In our tests on 11 semiconductors with no atom heavier than tellurium, r²SCAN's split-off energies were typically 5% under the measured ones (in Carrier and Wei, arXiv:cond-mat/0403409), while its gaps are usually too narrow, and its spin splittings have had only one test against measurement (Sakano et al., arXiv:1205.3005)."}, "notes": ["The bands, and so the gap, were made self-consistent with spin–orbit coupling, with no atom moved.", "The crystal has an inversion, which with time reversal keeps every level twofold, so no band's spins are split.", "Coordinates of k are in the reciprocal axes of the conventional cell.", "The remaining notes are on the crystal's structure and ground state.", "The measured crystal that matches it was made under high pressure, and may be only metastable at normal pressure.", "The gap in r²SCAN is typically 20 to 30% too narrow, by our tests."], "structure": {"cell": {"a": 8.155, "b": 8.191, "c": 10.895, "beta": 92.34}, "sites": [["Sr", "2a", 0, 0, 0], ["Sr", "4e", 0.1594, 0.09, 0.469], ["Sr", "4e", 0.4083, 0.7477, 0.0026], ["Ga", "4e", 0.1043, 0.7286, 0.7394], ["Ga", "4e", 0.2688, 0.0862, 0.753], ["Ga", "4e", 0.3867, 0.0597, 0.2122], ["O", "4e", 0.1015, 0.1816, 0.8378], ["O", "4e", 0.1058, 0.7208, 0.9056], ["O", "4e", 0.1631, 0.5774, 0.1618], ["O", "4e", 0.228, 0.5819, 0.6514], ["O", "4e", 0.3369, 0.2381, 0.6387], ["O", "4e", 0.4133, 0.0586, 0.3772], ["O", "4e", 0.4243, 0.0104, 0.8654]], "relaxed_in": "r²SCAN", "starting_structure": "a measured one from the Crystallography Open Database"}, "values": {"r²SCAN_gap_without_the_coupling_eV": 3.69, "r²SCAN_gap_with_the_coupling_eV": 3.69, "valence_top_at": "near k = (0.5, 0.17, 0)", "conduction_bottom_at": "Γ", "valence_spin_splitting_meV": 0, "valence_spin_splitting_coefficient_α_eV_Å": 0, "conduction_spin_splitting_meV": 0, "conduction_spin_splitting_coefficient_α_eV_Å": 0}, "ground_state": {"method": "r²SCAN", "program": "dft", "energy_above_hull_meV_per_atom": 4, "magnetic_order": "none"}, "notes_on_the_results": {"notes": ["Without the coupling, neither edge is a threefold level that lies clear of the other bands, so no split-off energy is given."]}, "run_times": {"this_property": ["r²SCAN+SOC single point with band energies (50 atoms, 18 k-points, with a search for the band edges over many further k-points): 2.3 h on 16 vCPUs (AMD EPYC)."]}}